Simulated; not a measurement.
{"subject": "A step of wet etching: the Si–Si bond of SiH–Si across the dimer of a nine-atom cage cut from Si(100) and capped with H, attacked in water by peracetic acid, as an oxidant, with 3 further water molecules", "context": "The cluster is a free molecule that stands for one site of silicon, with no lattice to hold it. The etchant is met in mixtures of HF, H₂O₂ and acetic acid. Clusters and etchants are crossed systematically, so this needn't be a workable etch, and one step's rate isn't a film's etch rate.", "cluster_smiles": "[SiH2]1[SiH]2[SiH2][SiH:1]3[SiH2][SiH]1[SiH2][SiH:2]3[SiH2]2", "etchant_smiles": "[OH:3][O:4]C(C)=O", "numbered_atoms": "1 is the centre, 2 leaves it, and 3 or an atom like it attacks, and parts from 4. Protons on N, O, S and halogens are free to move, so the names are of the starting forms.", "total_charge": 0, "method": {"search": "A learned potential (OrbMol-v2), with a correction for the solvent that we fitted to DFT, searched at random for the complexes, intermediates and saddles, with protons passing directly or by way of the other molecules. It kept only paths on which the named etchant breaks the named bond, though a water may bind the centre too, and which leave the cluster's other bonds whole. So an attack by another of the molecules, on another bond or on a capping group may be faster. Most of that search ran on a quicker network that we taught to copy the potential, which then refined the lowest. All structures are closed shells, so no path by way of radicals, or of the solid's own electrons and holes, was searched.", "structures_and_vibrations": "B3LYP-D4 in PySCF, in a C-PCM continuum of water with SMD's radii (but at least 2 Å for metals), then converged the lowest candidates, followed each saddle downhill to both its ends by relaxations in short steps, and gave the vibrations, by differences of its forces. Its basis is def2-SVP on H to F, and def2-TZVP on heavier atoms without the main groups' f functions, with diffuse functions on N, chalcogens and halogens. Every structure, vibration and energy here is from DFT or beyond. ", "energies": "Final energies are single points by PySCF, in the def2-TZVPD basis with density fitting, in SMD's continuum of water at 25 °C, with SMD18's radii for Br and I and at least 2 Å for each metal. Elements past Kr have def2's scalar-relativistic core potentials, and there is no other relativity, no spin–orbit coupling and no counterpoise correction. The second continuum is C-PCM, with 1.2 times the van der Waals radii (1.32 Å for H, and at least 2.4 Å for metals) and no surface tensions. The values in a vacuum are on the same structures. There most ions with two or more negative charges don't bind their last electrons, which only the basis holds in. CCSD(T) is a composite estimate of its basis limit in a vacuum, with ωB97M-V's solvation energy added: Hartree–Fock in quadruple zeta, MP2's correlation extrapolated from triple and quadruple zeta (both by PySCF), and Psi4's DLPNO-CCSD(T) less its local MP2 in triple zeta, with its normal cut-offs, but for a tight one on pairs and looser ones on triples. The bases are jun-cc-pV(n+d)Z for H, B to F and Al to Cl, cc-pwCVnZ for the d block, and aug-cc-pwCVnZ less its highest diffuse shell for the heavier p block, with core potentials from Cu on. The d block's outer cores and the heavier p block's d shells are correlated, and other cores are frozen. On 14 small reactions of ours, the local approximation was 0.014 eV (0.6% of their mean size) from canonical CCSD(T) on average, and at most 0.04 eV (3%), and bound every complex a little too weakly.", "charges_and_bond_orders": "Charges, Wiberg's bond orders (both in intrinsic atomic orbitals) and frontier levels are ωB97M-V's in SMD. Atoms are numbered by their lines in that point's own structure, and angles are in degrees.", "free_energies": "A free energy adds to each method's energy the zero-point and thermal terms of a rigid rotor and harmonic oscillator, with Grimme's free-rotor entropy for soft modes, at 1 mol/L. Each state is the lowest arrangement that was found for it, with no symmetry number or entropy of conformers, so values are for one bond. Changes of conformer and of hydrogen bonds, the moves of protons away from an intermediate's centre or within the reactants' and products' complexes, and a metal's uptake of water are all taken to be fast.", "barriers_and_rates": "The barrier is the largest rise in free energy along the path, from the separate reactants, their complex, or any intermediate that is reached before that rise's top. B3LYP-D4, with estimated thermal terms, judges which minima off the path are so reached. But where such a minimum seemed deep enough to raise the barrier, and its way in lay within about 30 kJ/mol of that top, ωB97M-V at 25 °C settles it for all methods. Every method's barrier is along the path that is lowest by ωB97M-V, which needn't be its own lowest. Rates are Eyring's, with no tunnelling or recrossing. The continuum is that of pure water at 25 °C at every temperature, which is a rough stand-in for a hot or concentrated bath, and its own entropy is counted in the energy. Bringing molecules together costs a gas's entropy here, so a barrier from the separate reactants probably grows too fast with temperature, by roughly 15 kJ/mol in 100 K, and these rates give no reliable activation energy."}, "known_errors": "These calculations missed their check against measurements, in every method. On 31 measured rates of molecules in water, ωB97M-V's barriers are 13 kJ/mol (17%) off on average, which is over a hundredfold in rate. It orders 49 of 53 clearly different pairs of molecules' rates rightly, but its differences are about as far off as the measured ones are large. Against 19 etch rates of Si, Ge and their compounds, each taken as one site's barrier, it's 27 kJ/mol (30%) off, and orders only 16 of 21 clear pairs rightly, so it doesn't predict selectivities. Its 22 activation energies are 30 kJ/mol (51%) too low on average. No molecule tested an oxidation, fluoride's attack on Si, or any bond of Si or Ge but Si–O, and nothing tested HfO₂, ZrO₂, a low-k film or any III–V compound but AlN. For Si–Si and Si–H bonds, ωB97M-V's barriers are 4 kJ/mol (5%) off on average against five etch rates of silicon, in baths with no oxidant. In our oxidations by peroxides, ωB97M-V is on average 14 kJ/mol (about 12% of the barrier) above CCSD(T) at 100 highest saddles whose O–O is over 1.7 Å, by up to 49, but on average level with it at 292 shorter ones. So a barrier with a long O–O is probably too high, and its choice between two mechanisms with unlike O–O lengths is unreliable. The products' complex is the lowest oxidised form that was found, which may lie further steps beyond the last saddle. In our own tests, three new searches in place of the one, with an earlier and less thorough way of following them up, moved 102 barriers by 4 kJ/mol (6%) on average, 13 of them by over 10, and by at most 26. Converging and vibrating the structures again in a triple-zeta basis on every atom moved 21 smaller cases' barriers by 1.2 kJ/mol (1.4%) on average, and by at most 4. The forces leave out the grid's response. Adding it, on a finer grid, moved 34 structures' free energies by 0.3 kJ/mol on average (0.4% of a typical barrier), and by at most 3.", "separate_reactants": {"about": "The zero of every level is the cluster alone at 1 mol/L, and the etchant together with its waters at 1 mol/L, each in the continuum.", "cluster": {"centre": "Si4", "centre's_charge": 0.05, "centre's_neighbours": [{"atoms": "Si4–Si8", "group": "SiH(Si)(Si), which leaves", "length_ang": 2.376, "bond_order": 0.98, "charge": 0.04}, {"atoms": "Si4–Si3", "group": "SiH₂(Si)", "length_ang": 2.353, "bond_order": 0.99, "charge": 0.24, "angle_from_the_leaving_atom": 105}, {"atoms": "Si4–Si5", "group": "SiH₂(Si)", "length_ang": 2.353, "bond_order": 0.99, "charge": 0.24, "angle_from_the_leaving_atom": 105}, {"atoms": "Si4–H15", "group": "H", "length_ang": 1.489, "bond_order": 0.96, "charge": -0.08, "angle_from_the_leaving_atom": 114}], "highest_filled_eV": -8.945, "lowest_empty_eV": 0.28}, "etchant_with_its_waters": {"molecules": "C₂H₄O₃ + 3 H₂O", "highest_filled_eV": -11.032}}, "mechanism": "oxidation in one step", "lowest_path_found": [{"point": "the reactants' complex", "molecules": "Si₉H₁₄ + C₂H₄O₃ + 3 H₂O", "free_energy_at_25_C_kJ_per_mol": {"ωB97M-V": 24.4, "PBE0-D3(BJ)": 22.6, "r²SCAN-D4": 26.4, "LC-ωPBE-D3(BJ)": 20.8, "ωB97M-V in C-PCM": 37.4}, "energy_without_thermal_terms_by_ωB97M-V_kJ_per_mol": -33.4, "centre": "Si4", "centre's_charge": 0.03, "centre's_neighbours": [{"atoms": "Si4–Si8", "group": "SiH(Si)(Si), which leaves", "length_ang": 2.375, "bond_order": 0.98, "charge": 0.04}, {"atoms": "Si4–Si3", "group": "SiH₂(Si)", "length_ang": 2.351, "bond_order": 0.99, "charge": 0.25, "angle_from_the_leaving_atom": 105}, {"atoms": "Si4–Si5", "group": "SiH₂(Si)", "length_ang": 2.353, "bond_order": 0.99, "charge": 0.24, "angle_from_the_leaving_atom": 105}, {"atoms": "Si4–H23", "group": "H", "length_ang": 1.485, "bond_order": 0.96, "charge": -0.08, "angle_from_the_leaving_atom": 114}]}, {"point": "saddle 1", "what": "Between the two ends of its descents, Si4–O10 forms, Si8–O10 forms, Si4–Si8 breaks, O10–O11 breaks, H38 moves from O16 to O15, H39 moves from O15 to O17, H40 moves from O10 to O16 and H41 moves from O17 to O14.", "unstable_mode_per_cm": "451i", "that_mode_mostly_changes": ["O10–O11", "Si8–O10", "Si4–O10"], "free_energy_at_25_C_kJ_per_mol": {"ωB97M-V": 111.1, "PBE0-D3(BJ)": 99.8, "r²SCAN-D4": 72.2, "LC-ωPBE-D3(BJ)": 129.5, "ωB97M-V in C-PCM": 126.5}, "energy_without_thermal_terms_by_ωB97M-V_kJ_per_mol": 57.0, "centre": "Si4", "centre's_charge": 0.39, "centre's_neighbours": [{"atoms": "Si4–Si8", "group": "SiH(Si)(Si), which leaves", "length_ang": 2.485, "bond_order": 0.74, "charge": 0.02}, {"atoms": "Si4–Si3", "group": "SiH₂(Si)", "length_ang": 2.354, "bond_order": 0.96, "charge": 0.19, "angle_from_the_leaving_atom": 106}, {"atoms": "Si4–Si5", "group": "SiH₂(Si)", "length_ang": 2.444, "bond_order": 0.82, "charge": 0.1, "angle_from_the_leaving_atom": 95}, {"atoms": "Si4–O10", "group": "O(O)", "length_ang": 1.853, "bond_order": 0.41, "charge": -0.54, "hydrogen_bonds_accepted": 1, "angle_from_the_leaving_atom": 70}, {"atoms": "Si4–H23", "group": "H", "length_ang": 1.5, "bond_order": 0.89, "charge": -0.15, "angle_from_the_leaving_atom": 136}], "other_changing_bonds": [{"atoms": "Si8–O10", "length_ang": 2.552, "bond_order": 0.14}, {"atoms": "O10–O11", "length_ang": 1.593, "bond_order": 0.79}, {"atoms": "O15–H38", "length_ang": 1.067, "bond_order": 0.58}, {"atoms": "O15–H39", "length_ang": 1.052, "bond_order": 0.6}, {"atoms": "O16–H38", "length_ang": 1.419, "bond_order": 0.25}, {"atoms": "O17–H39", "length_ang": 1.459, "bond_order": 0.23}]}, {"point": "the products' complex", "molecules": "Si₉H₁₄O + C₂H₄O₂ + 3 H₂O", "free_energy_at_25_C_kJ_per_mol": {"ωB97M-V": -454.9, "PBE0-D3(BJ)": -432.1, "r²SCAN-D4": -439.3, "LC-ωPBE-D3(BJ)": -451.0, "ωB97M-V in C-PCM": -447.1}, "energy_without_thermal_terms_by_ωB97M-V_kJ_per_mol": -516.2, "centre": "Si4", "centre's_charge": 0.67, "centre's_neighbours": [{"atoms": "Si4–Si8", "group": "SiH(O)(Si)(Si), which leaves", "length_ang": 3.134, "bond_order": 0, "charge": 0.67}, {"atoms": "Si4–Si3", "group": "SiH₂(Si)", "length_ang": 2.354, "bond_order": 0.96, "charge": 0.2}, {"atoms": "Si4–Si5", "group": "SiH₂(Si)", "length_ang": 2.354, "bond_order": 0.96, "charge": 0.19}, {"atoms": "Si4–O10", "group": "O(Si)", "length_ang": 1.677, "bond_order": 0.7, "charge": -0.98, "hydrogen_bonds_accepted": 1}, {"atoms": "Si4–H23", "group": "H", "length_ang": 1.484, "bond_order": 0.93, "charge": -0.12}]}], "barrier": {"at_25_C_kJ_per_mol": {"ωB97M-V": 111.1, "PBE0-D3(BJ)": 99.8, "r²SCAN-D4": 72.2, "LC-ωPBE-D3(BJ)": 129.5, "ωB97M-V in C-PCM": 126.5}, "range_over_the_methods_kJ_per_mol": 57.3, "that_range_as_percent_of_ωB97M-V's_barrier": 52, "by_ωB97M-V_it_runs": "from the separate reactants to saddle 1", "its_parts_by_ωB97M-V_kJ_per_mol": {"energy_in_a_vacuum": 102.5, "the_continuum": -45.6, "zero_point_energy": -2.7, "thermal_enthalpy": 0.1, "minus_T_times_entropy": 56.7}, "the_same_rise_by_the_structures'_B3LYP-D4_kJ_per_mol": 108.0}, "rates": [{"celsius": 25, "barrier_by_ωB97M-V_kJ_per_mol": 111.1, "log10_of_the_rate_per_second_with_1_mol_per_L_of_etchant": {"ωB97M-V": -6.7, "PBE0-D3(BJ)": -4.7, "r²SCAN-D4": 0.1, "LC-ωPBE-D3(BJ)": -9.9, "ωB97M-V in C-PCM": -9.4}, "log10_of_the_dilute_rate_constant_from_the_separate_reactants_by_ωB97M-V_L_per_mol_s": -6.7}, {"celsius": 80, "barrier_by_ωB97M-V_kJ_per_mol": 122.2, "log10_of_the_rate_per_second_with_1_mol_per_L_of_etchant": {"ωB97M-V": -5.2, "PBE0-D3(BJ)": -3.5, "r²SCAN-D4": 0.5, "LC-ωPBE-D3(BJ)": -7.9, "ωB97M-V in C-PCM": -7.5}}], "net_reaction": {"about": "That bond's reaction with the neutral reagent, between separate molecules in the continuum with no explicit water, each at 1 mol/L but for water, which is pure. The path's own products may differ from these, as by taking up water. Against eight measured equilibria, ωB97M-V's net reactions are 28 kJ/mol (109%) too favourable for the four in which HF replaces a borate's OH, and 6 (47%) off on average for the rest.", "smiles": "CC(=O)OO + [SiH2]1[SiH]2[SiH2][SiH]3[SiH2][SiH]1[SiH2][SiH]3[SiH2]2 >> CC(=O)O + O1[SiH]2[SiH2][SiH]3[SiH2][SiH]1[SiH2][SiH]([SiH2]2)[SiH2]3", "free_energy_at_25_C_kJ_per_mol": {"ωB97M-V": -473.5, "PBE0-D3(BJ)": -446.7, "r²SCAN-D4": -454.5, "LC-ωPBE-D3(BJ)": -466.9, "CCSD(T)": -475.7, "ωB97M-V in C-PCM": -473.4}, "energy_without_thermal_terms_by_ωB97M-V_kJ_per_mol": -480.5}, "other_saddles_or_held_points": {"about": "These are the structures' own B3LYP-D4 energies, with no thermal terms, above the reactants' complex. None is on the paths above.", "list": [{"between": ["the products' complex", "an intermediate with the bond whole"], "is_a_saddle": true, "energy_kJ_per_mol": 84.4, "changing_bonds_ang": ["Si–Si 2.48", "Si–O 2.57", "Si–O 1.83", "O–O 1.56", "O–H 1.56"]}, {"between": ["the reactants' complex", "an adduct"], "is_a_saddle": true, "energy_kJ_per_mol": 87.6, "changing_bonds_ang": ["Si–O 2.39"]}, {"between": ["the products' complex", "an adduct"], "is_a_saddle": true, "energy_kJ_per_mol": 88.8, "changing_bonds_ang": ["Si–Si 2.48", "Si–O 1.83", "Si–O 2.54", "O–O 1.58", "O–H 1.51", "O–H 1.03"]}, {"between": ["the reactants' complex", "an intermediate with the bond whole"], "is_a_saddle": true, "energy_kJ_per_mol": 88.8, "changing_bonds_ang": ["Si–O 2.39"]}]}, "starts_in_the_search": 6388, "series": ["A bond across the dimer of a nine-atom cage cut from Si(100) and capped with H, in which what changes is the centre's groups", "Si–Si bonds of a centre with H in cages cut from silicon, in which what changes is the site", "SiH–Si across the dimer of a nine-atom cage cut from Si(100) and capped with H with each etchant"], "structures_ang": {"the separate cluster": ["Si 0.179 0.973 -2.211", "Si -1.474 -0.580 -1.582", "Si -2.588 0.202 0.332", "Si -0.836 0.200 1.903", "Si 0.384 2.157 1.434", "Si 1.636 1.467 -0.430", "Si 2.528 -0.532 0.420", "Si 0.584 -1.581 1.232", "Si -0.446 -2.489 -0.679", "H 0.963 0.425 -3.353", "H -0.476 2.228 -2.677", "H -2.379 -0.870 -2.729", "H -3.673 -0.747 0.709", "H -3.185 1.555 0.165", "H -1.294 0.101 3.315", "H 1.299 2.521 2.551", "H -0.507 3.316 1.160", "H 2.668 2.452 -0.860", "H 3.221 -1.360 -0.605", "H 3.495 -0.233 1.513", "H 0.843 -2.577 2.307", "H 0.540 -3.127 -1.593", "H -1.480 -3.500 -0.323"], "the reactants' complex": ["Si 4.505 -0.352 -0.851", "Si 2.934 0.597 -2.326", "Si 1.626 2.176 -1.180", "Si 0.556 0.801 0.398", "Si 2.172 0.448 2.071", "Si 3.481 -1.230 1.079", "Si 1.785 -2.732 0.459", "Si 0.312 -1.299 -0.684", "Si 1.276 -0.994 -2.808", "O -4.182 1.140 1.373", "O -3.161 0.754 2.296", "C -2.748 -0.520 2.129", "C -1.742 -0.892 3.175", "O -3.162 -1.253 1.254", "O -2.454 1.444 -2.308", "O -2.949 2.911 -0.097", "O -3.817 -0.751 -1.436", "H 5.497 0.685 -0.450", "H 5.248 -1.434 -1.555", "H 3.620 1.141 -3.532", "H 2.419 3.257 -0.534", "H 0.654 2.803 -2.119", "H -0.717 1.362 0.918", "H 1.569 -0.051 3.337", "H 2.934 1.690 2.373", "H 4.506 -1.816 1.987", "H 1.155 -3.313 1.678", "H 2.261 -3.849 -0.400", "H -1.086 -1.797 -0.738", "H 0.295 -0.424 -3.774", "H 1.808 -2.263 -3.373", "H -3.693 1.836 0.813", "H -0.923 -1.445 2.695", "H -2.235 -1.565 3.895", "H -1.355 -0.014 3.706", "H -2.877 0.591 -2.035", "H -1.538 1.222 -2.531", "H -2.674 2.418 -0.915", "H -2.120 3.171 0.335", "H -3.540 -1.584 -1.847", "H -3.637 -0.875 -0.479"], "saddle 1": ["Si 2.806 3.400 -1.103", "Si 1.410 2.754 0.676", "Si 2.102 0.657 1.485", "Si 1.409 -0.833 -0.200", "Si 3.256 -0.345 -1.725", "Si 2.863 1.725 -2.747", "Si 0.692 1.230 -3.475", "Si -0.314 0.375 -1.524", "Si -0.698 2.318 -0.256", "O -0.272 -1.187 0.495", "O -0.268 -2.006 1.861", "C -1.001 -1.437 2.797", "C -0.845 -2.127 4.127", "O -1.712 -0.451 2.630", "O -3.946 -2.046 -0.736", "O -1.695 -3.098 -0.754", "O -3.739 -0.099 0.835", "H 4.188 3.644 -0.597", "H 2.322 4.690 -1.676", "H 1.385 3.824 1.716", "H 1.469 0.413 2.814", "H 3.578 0.647 1.696", "H 1.825 -2.264 -0.031", "H 4.595 -0.387 -1.055", "H 3.346 -1.346 -2.839", "H 3.777 2.120 -3.860", "H 0.763 0.213 -4.565", "H -0.082 2.390 -4.004", "H -1.596 -0.300 -1.869", "H -1.720 2.105 0.807", "H -1.168 3.459 -1.095", "H -3.603 0.736 0.360", "H -1.831 -2.211 4.606", "H -0.377 -3.115 4.031", "H -0.206 -1.487 4.758", "H -1.662 -3.883 -0.184", "H -4.139 -1.719 -1.633", "H -2.995 -2.528 -0.761", "H -3.860 -1.212 -0.101", "H -1.119 -2.415 -0.311", "H -2.942 -0.206 1.409"], "the products' complex": ["Si 4.273 -0.590 -0.857", "Si 3.416 1.242 -2.058", "Si 2.519 2.813 -0.559", "Si 0.788 1.678 0.564", "Si 1.803 0.077 1.959", "Si 2.629 -1.573 0.507", "Si 0.831 -2.234 -0.852", "Si -0.005 -0.241 -1.784", "Si 1.582 0.531 -3.342", "O -0.171 0.916 -0.582", "O -2.803 0.892 2.336", "C -2.224 -0.270 2.564", "C -2.031 -0.574 4.022", "O -1.866 -1.026 1.662", "O -4.453 0.029 -1.632", "O -2.870 1.663 -0.130", "O -3.322 -2.130 -0.420", "H 5.410 -0.135 -0.009", "H 4.795 -1.604 -1.816", "H 4.489 1.837 -2.905", "H 3.532 3.279 0.426", "H 2.001 3.994 -1.304", "H -0.117 2.594 1.303", "H 0.867 -0.500 2.958", "H 2.921 0.738 2.688", "H 3.215 -2.725 1.250", "H -0.194 -2.970 -0.066", "H 1.300 -3.114 -1.958", "H -1.355 -0.403 -2.379", "H 1.047 1.665 -4.145", "H 1.952 -0.574 -4.268", "H -1.957 1.464 -0.418", "H -1.609 -1.577 4.153", "H -2.995 -0.493 4.548", "H -1.353 0.176 4.458", "H -4.059 -0.811 -1.284", "H -4.211 0.055 -2.570", "H -3.453 1.113 -0.713", "H -2.859 1.120 1.338", "H -2.693 -2.630 -0.962", "H -2.773 -1.702 0.275"]}, "run_times": ["search by a learned potential (OrbMol-v2) plus a model of solvation (41 atoms): 1,417 s on 32 vCPUs (AMD EPYC).", "convergence of saddles, with the descents to their ends, by B3LYP-D4 in C-PCM water, in PySCF, 5 runs (41 atoms): 1,713 to 3,439 s each on 32 vCPUs (AMD EPYC).", "relaxation of the lowest candidates by B3LYP-D4 in C-PCM water, in PySCF, 2 runs (41 atoms): 962 to 1,486 s each on 32 vCPUs (AMD EPYC).", "vibrations by B3LYP-D4 in C-PCM water, in PySCF, 8 runs (23 to 41 atoms): 396 to 2,420 s each on 32 vCPUs (AMD EPYC, Intel Xeon).", "def2-TZVPD single points in PySCF, in four functionals in SMD water, and in ωB97M-V also in C-PCM and a vacuum, 7 runs (41 atoms): 1,096 to 1,777 s each on 16 vCPUs (AMD EPYC, Intel Xeon).", "search by a learned potential (OrbMol-v2) plus a model of solvation, 3 runs (18 to 24 atoms): 33 to 634 s each on 16 vCPUs (AMD EPYC, Intel Xeon).", "relaxation of the lowest candidates by B3LYP-D4 in C-PCM water, in PySCF, 2 runs (23 to 24 atoms): 46 to 63 s each on 16 vCPUs (AMD EPYC).", "relaxation of the lowest candidates by B3LYP-D4 in C-PCM water, in PySCF, 3 runs (8 to 18 atoms): 30 to 246 s each on 4 vCPUs (AMD EPYC).", "vibrations by B3LYP-D4 in C-PCM water, in PySCF (18 atoms): 214 s on 16 vCPUs (AMD EPYC).", "search by a learned potential (OrbMol-v2) plus a model of solvation, 2 runs (8 to 9 atoms): 22 to 279 s each on 4 vCPUs (AMD EPYC).", "vibrations by B3LYP-D4 in C-PCM water, in PySCF, 2 runs (8 to 9 atoms): 50 to 58 s each on 4 vCPUs (AMD EPYC).", "def2-TZVPD single points in PySCF, in four functionals in SMD water, and in ωB97M-V also in C-PCM and a vacuum, 5 runs (8 to 24 atoms): 44 to 682 s each on 4 vCPUs (AMD EPYC)."]}